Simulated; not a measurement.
{"formula": "Nb3SiC", "space_group": "Cmcm", "property": "shifts of the vibrations at Γ with pressure", "method": {"name": "harmonic modes at Γ, from force constants by perturbation theory in r²SCAN, in cells with 2% less and more volume, with the shape and atoms relaxed", "program": "The DFT code, with our own scripts for the modes and their slopes", "known_error": "In our only test on a metal, Sb, the slope was nearly twice the measured one, while in 14 insulators without moments, half of 62 measured slopes, all under 10 cm⁻¹ per GPa, were met within 0.4."}, "notes": ["A Grüneisen parameter is −d ln ν/d ln V, and a slope is that times the frequency over the bulk modulus, both at zero pressure and 0 K.", "In our tests, two codes' Grüneisen parameters differed by up to 0.15 for lines above 170 cm⁻¹, and mostly by up to 0.4 for those from 90 to 150, and none under 90 was compared. For a line near 90 cm⁻¹ that pressure softens fast, they were −5.9 and −4.4.", "In our tests on 20 non-magnetic metals in r²SCAN, 1.5 times the k-points along each axis changed the highest line's Grüneisen parameter by 3% or less in 18, and by 10 and 14% in the other two.", "The k-points can move a metal's low modes far: in our tests a denser mesh raised one by half in one metal, and made a large imaginary one real in another."], "caution": "Some of these results are doubtful; see the notes after them.", "values": {"highest_mode_slope_cm-1_per_GPa": 3.9, "highest_mode_gruneisen_parameter": 1.31, "least_gruneisen_parameter_of_modes_from_50_cm-1": 0.98, "modes": [{"frequency_cm-1": 136, "symmetry": "B1u", "allowed_in": "infrared", "gruneisen_parameter": 1.2, "slope_cm-1_per_GPa": 0.7, "kinetic_energy_and_motion": "Nb 93%"}, {"frequency_cm-1": 143, "symmetry": "B1g", "allowed_in": "Raman", "gruneisen_parameter": 2.3, "slope_cm-1_per_GPa": 1.5, "kinetic_energy_and_motion": "Nb 92%"}, {"frequency_cm-1": 163, "symmetry": "Ag", "allowed_in": "Raman", "gruneisen_parameter": 1.5, "slope_cm-1_per_GPa": 1.1, "kinetic_energy_and_motion": "Nb 94%"}, {"frequency_cm-1": 164, "symmetry": "Au", "allowed_in": "neither Raman nor infrared", "gruneisen_parameter": 1.4, "slope_cm-1_per_GPa": 1.0, "kinetic_energy_and_motion": "Nb 95%"}, {"frequency_cm-1": 178, "symmetry": "B3g", "allowed_in": "Raman", "gruneisen_parameter": 1.72, "slope_cm-1_per_GPa": 1.3, "kinetic_energy_and_motion": "Nb 100%"}, {"frequency_cm-1": 178, "symmetry": "B2u", "allowed_in": "infrared", "gruneisen_parameter": 1.95, "slope_cm-1_per_GPa": 1.5, "kinetic_energy_and_motion": "Nb 98%"}, {"frequency_cm-1": 187, "symmetry": "B2g", "allowed_in": "Raman", "gruneisen_parameter": 2.5, "slope_cm-1_per_GPa": 2.0, "kinetic_energy_and_motion": "Nb 100%"}, {"frequency_cm-1": 191, "symmetry": "B1u", "allowed_in": "infrared", "gruneisen_parameter": 0.98, "slope_cm-1_per_GPa": 0.8, "kinetic_energy_and_motion": "Nb 91%"}, {"frequency_cm-1": 195, "symmetry": "B1g", "allowed_in": "Raman", "gruneisen_parameter": 1.87, "slope_cm-1_per_GPa": 1.6, "kinetic_energy_and_motion": "Nb 98%"}, {"frequency_cm-1": 197, "symmetry": "B2u", "allowed_in": "infrared", "gruneisen_parameter": 1.61, "slope_cm-1_per_GPa": 1.4, "kinetic_energy_and_motion": "Nb 97%"}, {"frequency_cm-1": 203, "symmetry": "Ag", "allowed_in": "Raman", "gruneisen_parameter": 1.54, "slope_cm-1_per_GPa": 1.4, "kinetic_energy_and_motion": "Nb 91%"}, {"frequency_cm-1": 206, "symmetry": "B3g", "allowed_in": "Raman", "gruneisen_parameter": 2.22, "slope_cm-1_per_GPa": 2.0, "kinetic_energy_and_motion": "Nb 95%"}, {"frequency_cm-1": 217, "symmetry": "B3u", "allowed_in": "infrared", "gruneisen_parameter": 1.57, "slope_cm-1_per_GPa": 1.5, "kinetic_energy_and_motion": "Nb 99%"}, {"frequency_cm-1": 255, "symmetry": "Ag", "allowed_in": "Raman", "gruneisen_parameter": 2.12, "slope_cm-1_per_GPa": 2.4, "kinetic_energy_and_motion": "Nb 96%"}, {"frequency_cm-1": 274, "symmetry": "B3g", "allowed_in": "Raman", "gruneisen_parameter": 1.71, "slope_cm-1_per_GPa": 2.1, "kinetic_energy_and_motion": "Nb 90%"}, {"frequency_cm-1": 350, "symmetry": "B2u", "allowed_in": "infrared", "gruneisen_parameter": 1.62, "slope_cm-1_per_GPa": 2.5, "kinetic_energy_and_motion": "Si 87%"}, {"frequency_cm-1": 356, "symmetry": "B1u", "allowed_in": "infrared", "gruneisen_parameter": 1.87, "slope_cm-1_per_GPa": 2.9, "kinetic_energy_and_motion": "Si 85%"}, {"frequency_cm-1": 357, "symmetry": "Ag", "allowed_in": "Raman", "gruneisen_parameter": 1.75, "slope_cm-1_per_GPa": 2.7, "kinetic_energy_and_motion": "Si 81%, Nb 19%"}, {"frequency_cm-1": 367, "symmetry": "B3g", "allowed_in": "Raman", "gruneisen_parameter": 1.82, "slope_cm-1_per_GPa": 2.9, "kinetic_energy_and_motion": "Si 85%, Nb 15%"}, {"frequency_cm-1": 379, "symmetry": "B1g", "allowed_in": "Raman", "gruneisen_parameter": 1.72, "slope_cm-1_per_GPa": 2.9, "kinetic_energy_and_motion": "Si 90%"}, {"frequency_cm-1": 380, "symmetry": "B3u", "allowed_in": "infrared", "gruneisen_parameter": 1.64, "slope_cm-1_per_GPa": 2.7, "kinetic_energy_and_motion": "Si 91%"}, {"frequency_cm-1": 533, "symmetry": "B3u", "allowed_in": "infrared", "gruneisen_parameter": 1.72, "slope_cm-1_per_GPa": 4.0, "kinetic_energy_and_motion": "C 95%; stretches Nb–C"}, {"frequency_cm-1": 541, "symmetry": "Au", "allowed_in": "neither Raman nor infrared", "gruneisen_parameter": 1.71, "slope_cm-1_per_GPa": 4.0, "kinetic_energy_and_motion": "C 95%; stretches Nb–C"}, {"frequency_cm-1": 576, "symmetry": "B1u", "allowed_in": "infrared", "gruneisen_parameter": 1.34, "slope_cm-1_per_GPa": 3.4, "kinetic_energy_and_motion": "C 94%; stretches Nb–C"}, {"frequency_cm-1": 596, "symmetry": "B2u", "allowed_in": "infrared", "gruneisen_parameter": 1.33, "slope_cm-1_per_GPa": 3.5, "kinetic_energy_and_motion": "C 95%; stretches Nb–C"}, {"frequency_cm-1": 644, "symmetry": "B1u", "allowed_in": "infrared", "gruneisen_parameter": 1.59, "slope_cm-1_per_GPa": 4.5, "kinetic_energy_and_motion": "C 89%; stretches Nb–C"}, {"frequency_cm-1": 683, "symmetry": "B2u", "allowed_in": "infrared", "gruneisen_parameter": 1.31, "slope_cm-1_per_GPa": 3.9, "kinetic_energy_and_motion": "C 99%; stretches Nb–C"}], "bulk_modulus_GPa": 228, "percent_change_of_axes_for_1_percent_of_volume": {"a": 0.31, "b": 0.44, "c": 0.26}}, "structure": {"cell": {"a": 3.336, "b": 10.416, "c": 8.289}, "sites": [["Nb", "4c", 0, 0.0565, 0.25], ["Nb", "8f", 0, 0.364, 0.0545], ["Si", "4c", 0, 0.7454, 0.25], ["C", "4a", 0, 0, 0]], "relaxed_in": "r²SCAN", "starting_structure": "a calculated one, made by putting other elements into a structure from the Materials Project or the Crystallography Open Database and relaxing it with the learned potential PET-OMat"}, "ground_state": {"method": "r²SCAN", "program": "dft", "energy_above_hull_meV_per_atom": 0, "magnetic_order": "none"}, "notes_on_the_results": {"notes": ["If it's really a metal, free electrons largely hide the infrared lines.", "A separate calculation of its harmonic spectrum, by frozen waves, found no imaginary mode at its own wavevectors."]}, "run_times": {"this_property": ["r²SCAN relaxation in a fixed cell, 8 runs (10 atoms, 600 k-points): from 8 s to 13 s (both of those: 2 steps) on 16 vCPUs, summing to 82 s.", "r²SCAN DFPT Γ-point phonons with their ground state, 3 runs (10 atoms, 600 k-points): 6.6 to 16 min each on 16 vCPUs (AMD EPYC), summing to 29 min.", "Together these used 8.2 vCPU-hours."]}}